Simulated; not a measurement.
{"series": "Core levels after a step on bare TiN(100): first MCl₄ dissociates at its bond to Cl; and in this step the fragment gives Cl to the face", "what_changes": "the central atom M", "about": "These values are gathered from the members' own records, and the series may have further members that aren't given here. A pair of members is compared in the methods that have both. The methods disagree on it if two put it in opposite orders, each by more than any stated margin, and it's otherwise too close to tell if one is within that margin. Signs are counted likewise. A percentage is null where the mean size is within the margin. Agreement between methods doesn't show that they're right.", "quantities": [{"quantity": "Cl 2p3/2 binding energy from the Fermi level, in eV", "methods_and_checks": ["Plane-wave PAW DFT in VASP 6.6.1, as the difference of total energies with and without a core hole, corrected on a surface for the hole's periodic images. Each functional takes the same structure, which r²SCAN+rVV10 in our DFT code relaxed, mostly from a learned potential's proposal. Each element's binding energies are tied to one measured line, so the functionals' agreement on their size shows little, and it's their changes between members that test them. The runs have a frozen core, and on our test molecules r²SCAN's 2p shifts of Al, Si, P and S were on average 6 to 7% larger than all-electron PySCF's, by up to 0.6 eV, and some metals' were off by as large a share or more. A small shift whose initial- and final-state parts nearly cancel can be off by a larger one. A member with unlike atoms of an element gives the sort that its note names. Unless the quantity names an element, that atom can be of another element from one member to the next, as the one that binds comes first. Outside metals each face has its own zero, its vacuum level, so a change of binding energy between faces includes that of their potentials, and spectra wouldn't show it as it stands. Members can differ in their site and coverage, and their own records have the known errors."], "members": [{"member": "Hf", "note": "2p3/2 of Cl, bonded to Ti of the surface; its sort is unchecked against measurements", "r²SCAN": 197.94, "RPBE": 197.93, "PBEsol": 197.91}, {"member": "Ti", "note": "2p3/2 of Cl, bonded to Ti of the surface; its sort is unchecked against measurements", "r²SCAN": 197.94, "RPBE": 197.94, "PBEsol": 197.91}], "agreement": {"margin": 0.1, "all methods": {"on_each_member's_sign": {"agree": 2, "disagree": 0}, "on_each_pair's_order": {"agree": 0, "disagree": 0, "too_close_to_tell": 1}}, "RPBE against r²SCAN": {"on_each_member's_sign": {"agree": 2, "disagree": 0}, "on_each_pair's_order": {"agree": 0, "disagree": 0, "too_close_to_tell": 1}, "mean_difference": -0.005, "mean_absolute_difference_as_percent_of_the_mean_size": 0.0, "mean_absolute_difference_in_changes_between_members_as_percent_of_their_mean_size": null}, "PBEsol against r²SCAN": {"on_each_member's_sign": {"agree": 2, "disagree": 0}, "on_each_pair's_order": {"agree": 0, "disagree": 0, "too_close_to_tell": 1}, "mean_difference": -0.03, "mean_absolute_difference_as_percent_of_the_mean_size": 0.0, "mean_absolute_difference_in_changes_between_members_as_percent_of_their_mean_size": null}}}, {"quantity": "shift from the substrate's own line, of a surface atom that the species has changed, in eV", "methods_and_checks": ["Plane-wave PAW DFT in VASP 6.6.1, as the difference of total energies with and without a core hole, corrected on a surface for the hole's periodic images. Each functional takes the same structure, which r²SCAN+rVV10 in our DFT code relaxed, mostly from a learned potential's proposal. Each element's binding energies are tied to one measured line, so the functionals' agreement on their size shows little, and it's their changes between members that test them. The runs have a frozen core, and on our test molecules r²SCAN's 2p shifts of Al, Si, P and S were on average 6 to 7% larger than all-electron PySCF's, by up to 0.6 eV, and some metals' were off by as large a share or more. A small shift whose initial- and final-state parts nearly cancel can be off by a larger one. A member with unlike atoms of an element gives the sort that its note names. Unless the quantity names an element, that atom can be of another element from one member to the next, as the one that binds comes first. Outside metals each face has its own zero, its vacuum level, so a change of binding energy between faces includes that of their potentials, and spectra wouldn't show it as it stands. Members can differ in their site and coverage, and their own records have the known errors."], "members": [{"member": "Hf", "note": "2p3/2 of surface Ti bonded to 5 N, and to Cl of the species; the mean of 2 at 0.06 and 2 at 0.58 in r²SCAN; its sort is unchecked against measurements", "r²SCAN": 0.32, "RPBE": 0.26, "PBEsol": 0.25}, {"member": "Ti", "note": "2p3/2 of surface Ti bonded to 5 N, and to Cl of the species; the mean of 2 at 0.12 and 2 at 0.59 in r²SCAN; its sort is unchecked against measurements", "r²SCAN": 0.36, "RPBE": 0.29, "PBEsol": 0.29}], "agreement": {"margin": 0.1, "all methods": {"on_each_member's_sign": {"agree": 2, "disagree": 0}, "on_each_pair's_order": {"agree": 0, "disagree": 0, "too_close_to_tell": 1}}, "RPBE against r²SCAN": {"on_each_member's_sign": {"agree": 2, "disagree": 0}, "on_each_pair's_order": {"agree": 0, "disagree": 0, "too_close_to_tell": 1}, "mean_difference": -0.065, "mean_absolute_difference_as_percent_of_the_mean_size": 19.1, "mean_absolute_difference_in_changes_between_members_as_percent_of_their_mean_size": null}, "PBEsol against r²SCAN": {"on_each_member's_sign": {"agree": 2, "disagree": 0}, "on_each_pair's_order": {"agree": 0, "disagree": 0, "too_close_to_tell": 1}, "mean_difference": -0.07, "mean_absolute_difference_as_percent_of_the_mean_size": 20.6, "mean_absolute_difference_in_changes_between_members_as_percent_of_their_mean_size": null}}}]}